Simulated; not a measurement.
{"formula": "Pb2CdO2Br2", "space_group": "C2/m", "property": "refractive index and optical absorption", "method": {"name": "r²SCAN+rVV10 by independent particles, moved to HSE06's gap, without excitons, local fields, phonons or spin–orbit coupling", "program": "dft", "known_error": "In our tests on 54 crystals with direct gaps over 1.2 eV, it missed the refractive index measured below the gap by 3% on average, while Abbe numbers were about a quarter too high, and absorption near the edge was often only half the measured."}, "notes": ["Local fields would lower the index and the absorption most for light polarised perpendicular to its layers. In our tests on four layered semiconductors, that index less the one within the layers was 0.2 to 0.6 too high, so a large birefringence may be half the real one, and a small one many times too small or of the wrong sign. If p, d or f levels of Pb form a band edge, spin–orbit coupling mixes them, which can brighten a weak or forbidden transition, though not one that parity forbids, and can shrink the spread between polarisations.", "The onsets share the error of HSE06's gap. In our tests on ten halides of Tl or Pb, HSE06 without spin–orbit coupling missed the measured gap by 0.3 eV on average, either way.", "In our tests on five halides of Tl or Pb, HSE06's gap with the coupling was 0.4 to 1.0 eV narrower than the measured one.", "Coordinates of k are in the reciprocal axes of the conventional cell.", "The remaining notes are on the crystal's structure and ground state.", "The gap in r²SCAN+rVV10 is typically 20 to 30% too narrow, by our tests.", "With spin–orbit coupling a gap in r²SCAN+rVV10 is usually too narrow, so it needn't be nearer the real one than the gap without."], "caution": "Some of these results are doubtful; see the notes after them.", "values": {"refractive_index_at_long_wavelengths": 2.23, "electronic_permittivity": 4.95, "refractive_index_at_589_nm": 2.32, "refractive_index_at_589_nm_by_polarisation": {"at 55° from c": 2.27, "along b": 2.34, "at 21° from a": 2.35}, "birefringence_at_long_wavelengths": 0.064, "birefringence_at_589_nm": 0.072, "abbe_number": 17, "onset_of_direct_absorption_at_1_per_μm_eV": 3.36, "onset_above_band_gap_eV": 0.27, "onset_of_direct_absorption_at_10_per_μm_eV": 4.25, "direct_absorption_at_589_nm_per_μm": 0, "efficiency_of_an_ideal_solar_cell_0.5_μm_thick_by_direct_absorption_percent": 1.5}, "structure": {"cell": {"a": 12.37, "b": 3.88, "c": 7.968, "beta": 123.25}, "sites": [["Pb", "4i", 0.1864, 0, 0.7704], ["Cd", "2a", 0, 0, 0], ["O", "4i", 0.1935, 0, 0.0651], ["Br", "4i", 0.4292, 0, 0.6914]], "relaxed_in": "r²SCAN+rVV10", "starting_structure": "a calculated one, made by putting other elements into a structure from the Materials Project or the Crystallography Open Database and relaxing it with the learned potential PET-OMat"}, "ground_state": {"method": "r²SCAN+rVV10", "program": "dft", "energy_above_hull_meV_per_atom": 0, "magnetic_order": "none"}, "notes_on_the_results": {"notes": ["Every transition is moved up by 0.55 eV, which makes the least direct gap 3.31 eV, as in HSE06. The band gap in HSE06 is 3.09 eV, and without phonons nothing is absorbed between the two.", "The transition across r²SCAN+rVV10's least direct gap, at a point near k = (1.03, 0, −0.22), is weak: its Kane energy 2|p|²/m is 0.49 eV, as a mean over polarisations. The first transition at that point whose mean Kane energy is 1 eV or more lies 0.92 eV higher.", "Some polarisation reaches 1 per μm at 3.31 eV, and at 3.99 eV all of them do, a spread of 0.68 eV. The first polarisation lies at 46° from a and the last along b, 90° apart.", "Up to 10 eV, the mean ε₂, smoothed by 0.1 eV, has peaks of 7.0 at 5.4 eV and 6.1 at 7.2 eV.", "Sunlight (AM1.5G) offers 1.4 mA/cm² above the band gap of 3.09 eV, of which a film 500 nm thick on a mirror, with no reflection at its front, absorbs 0.6 by direct transitions. With only the radiative loss of a perfect absorber with that gap, a film's efficiency would be 1.5%.", "Spin–orbit coupling, which is left out, narrows the least direct gap by 0.19 eV, and may move the onsets by as much."]}, "run_times": {"this_property": ["HSE06 single point with band energies (7 atoms, 72 k-points, bands at 6 k-points): 14 s on 16 vCPUs (AMD EPYC).", "r²SCAN+rVV10 single point with independent-particle optics (7 atoms, 108 k-points, 68 bands, k·p interpolation between the k-points): 36 s on 4 vCPUs (Intel Xeon).", "r²SCAN+rVV10 single point with independent-particle optics (7 atoms, 108 k-points, 1 k-point for the optics, 15 empty bands): 19 s on 4 vCPUs (Intel Xeon).", "Together these used 7.4 vCPU-minutes."]}}